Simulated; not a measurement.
{"formula": "MgAg6Zn5", "space_group": "Cmmm", "property": "plasma frequency and Fermi velocity", "method": {"name": "r²SCAN", "program": "The DFT code and BoltzTraP2 26.3.1", "known_error": "In our tests on 28 metals, its plasma frequencies missed the measured ones by 13% in the median and were mostly too high, most of all in the magnets Fe and FeSn, at 1.7 and 2.6 times the measured."}, "notes": ["BoltzTraP2 interpolated the bands from 9255 irreducible k-points. The sums over the Fermi surface are at 300 K, without spin–orbit coupling. The plasma frequency is Drude's, unscreened. All electrons are taken to have one mean free path λ, which isn't calculated. Correlations that make electrons heavier are left out."], "values": {"plasma_frequency_eV": 8.23, "rms_fermi_velocity_1e5_m_per_s": 13.1, "resistivity_times_mean_free_path_1e-16_ohm_m2": 9.84, "lowest_plasma_frequency_eV": 7.97, "highest_plasma_frequency_eV": 8.65, "resistivity_times_mean_free_path_along_best_axis_1e-16_ohm_m2": 9.09, "resistivity_times_mean_free_path_along_worst_axis_1e-16_ohm_m2": 10.3}, "structure": {"cell": {"a": 4.444, "b": 13.312, "c": 6.429}, "sites": [["Mg", "2a", 0, 0, 0], ["Ag", "4l", 0, 0.5, 0.2581], ["Ag", "8n", 0, 0.1713, 0.2534], ["Zn", "2d", 0, 0, 0.5], ["Zn", "4i", 0, 0.3365, 0], ["Zn", "4j", 0, 0.3363, 0.5]], "relaxed_in": "r²SCAN", "starting_structure": "a calculated one from the Alexandria database"}, "ground_state": {"method": "r²SCAN", "program": "dft", "energy_above_hull_meV_per_atom": 16, "magnetic_order": "none"}, "notes_on_the_results": {"notes": ["The plasma frequency is 8.65 eV along a, 8.06 along c and 7.97 along b, with a root mean square of 8.23. On their own k-mesh, these sums have 0.24 states per eV and atom at the Fermi level.", "The resistivity times λ is 9.09 × 10⁻¹⁶ Ω m² along a, 10.3 along c and 10.3 along b, with a harmonic mean of 9.84.", "The remaining notes are on the crystal's structure and ground state.", "The crystal's relaxation began in space group C2/m with 12 atoms in the primitive cell, and ended within 0.03 Å of the higher symmetry of space group Cmmm."]}, "run_times": {"this_property": ["r²SCAN single point with band energies, 29 runs (12 atoms, 216 k-points): from 14 s (bands at 320 k-points) to 64 s (bands at 661 k-points) on 16 vCPUs, summing to 13 min.", "BoltzTraP2, band interpolation and Boltzmann transport, 4 runs (12 atoms, 8 bands): from 13 s (83 irreducible k-points) to 26 s (1,222 irreducible k-points) on 4 vCPUs (AMD EPYC), summing to 76 s.", "BoltzTraP2, band interpolation and Boltzmann transport, 2 runs (12 atoms, 8 bands): 46 s (3,381 irreducible k-points) and 6.4 min (9,255 irreducible k-points) on 32 vCPUs (AMD EPYC).", "Together these used 7.4 vCPU-hours."]}}